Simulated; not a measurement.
{"formula": "C14H14MnN10", "space_group": "P-1", "property": "one free layer's structure and bands, and the energy to peel it off the crystal", "method": {"name": "r²SCAN+rVV10, with HSE06 for the gap that is marked so", "program": "dft", "known_error": "Layers with moments or a Hubbard U are all but untested against measurement, and in our tests of r²SCAN+rVV10 on others its exfoliation energies lay within the wide scatter of measurements for three crystals and 35% under the one measurement for a fourth, the gaps of 11 monolayers were on average a fifth narrower than tunnelling spectra give on a substrate (which itself narrows them), and the ionisation energies of three dichalcogenides were within 0.15 eV of the usual values on a substrate, so that with the narrow gaps their affinities came out 0.4 to 0.6 eV too large, while wide-gap BN's ionisation energy was 1.5 eV too small. Those tests were all without HSE06."}, "notes": ["Energies are for each Å² that the layer has in the crystal.", "The gap is called direct or indirect in the zone of the layer's magnetic cell.", "Here k is in the reciprocal vectors of the layer's cell.", "The layer's values leave out spin–orbit coupling.", "The free layer keeps the order of spins that it has within the crystal, and no other was tried.", "The shortest contact between the crystal's layers is H–H.", "The layer was relaxed with about 14 Å of vacuum between its images, keeping its symmetry, and wasn't tested for distortions or unstable vibrations. Its cell is converged to about 0.3% by its stress, with any steps made between relaxations in fixed cells.", "The space group and the ground state are the bulk crystal's, as are the sizes of the errors in the later notes, though their warnings about the method hold for the layer too.", "The remaining notes are on the crystal's structure and ground state.", "r²SCAN makes azides too stable beside N₂. So an azide can seem stable though the real one would release energy by giving off N₂.", "Without a U, the gap in r²SCAN+rVV10 of a compound with moments on an open d shell can be several times too narrow.", "r²SCAN+rVV10 can choose the wrong magnetic order, or give one to a crystal that really has none."], "caution": "Some of these results are doubtful; see the notes after them.", "structure": {"free_layer": {"layer_group_in_its_standard_setting": "p-1", "cell": {"a": 11.136, "b": 16.75, "gamma": 102.0}, "columns": ["element", "x", "y", "height_Å", "moment_within_its_sphere_μB"], "atoms": [["Mn", 0.5094, 0.4016, -0.089, -4.07], ["Mn", 0.5094, 0.9016, -0.089, 4.07], ["Mn", 0.4906, 0.0984, 0.089, 4.07], ["Mn", 0.4906, 0.5984, 0.089, -4.07], ["C", 0.7325, 0.1548, -3.56, 0.0], ["C", 0.7325, 0.6548, -3.56, 0.0], ["C", 0.7788, 0.4222, -3.525, 0.0], ["C", 0.7788, 0.9222, -3.525, 0.0], ["C", 0.8355, 0.2119, -3.166, 0.0], ["C", 0.8355, 0.7119, -3.166, 0.0], ["C", 0.8828, 0.476, -3.074, 0.0], ["C", 0.8828, 0.976, -3.074, 0.0], ["C", 0.6779, 0.4022, -2.688, 0.0], ["C", 0.6779, 0.9022, -2.688, 0.0], ["C", 0.6426, 0.1254, -2.625, 0.0], ["C", 0.6426, 0.6254, -2.625, 0.0], ["C", 0.065, 0.3188, -2.176, 0.0], ["C", 0.065, 0.8188, -2.176, 0.0], ["C", 0.1056, 0.0835, -2.055, 0.0], ["C", 0.1056, 0.5835, -2.055, 0.0], ["C", 0.8455, 0.2387, -1.843, 0.0], ["C", 0.8455, 0.7387, -1.843, 0.0], ["C", 0.883, 0.0093, -1.794, 0.0], ["C", 0.883, 0.5093, -1.794, 0.0], ["C", 0.9498, 0.3012, -1.366, 0.0], ["C", 0.9498, 0.8012, -1.366, 0.0], ["C", 0.9889, 0.069, -1.278, 0.0], ["C", 0.9889, 0.569, -1.278, 0.0], ["C", 0.7775, 0.4842, -1.016, 0.0], ["C", 0.7775, 0.9842, -1.016, 0.0], ["C", 0.7517, 0.203, -0.961, 0.0], ["C", 0.7517, 0.703, -0.961, 0.0], ["C", 0.2483, 0.297, 0.961, 0.0], ["C", 0.2483, 0.797, 0.961, 0.0], ["C", 0.2225, 0.0158, 1.016, 0.0], ["C", 0.2225, 0.5158, 1.016, 0.0], ["C", 0.0111, 0.431, 1.278, 0.0], ["C", 0.0111, 0.931, 1.278, 0.0], ["C", 0.0502, 0.1988, 1.366, 0.0], ["C", 0.0502, 0.6988, 1.366, 0.0], ["C", 0.117, 0.4907, 1.794, 0.0], ["C", 0.117, 0.9907, 1.794, 0.0], ["C", 0.1545, 0.2613, 1.843, 0.0], ["C", 0.1545, 0.7613, 1.843, 0.0], ["C", 0.8944, 0.4165, 2.055, 0.0], ["C", 0.8944, 0.9165, 2.055, 0.0], ["C", 0.935, 0.1812, 2.176, 0.0], ["C", 0.935, 0.6812, 2.176, 0.0], ["C", 0.3574, 0.3746, 2.625, 0.0], ["C", 0.3574, 0.8746, 2.625, 0.0], ["C", 0.3221, 0.0978, 2.688, 0.0], ["C", 0.3221, 0.5978, 2.688, 0.0], ["C", 0.1172, 0.024, 3.074, 0.0], ["C", 0.1172, 0.524, 3.074, 0.0], ["C", 0.1645, 0.2881, 3.166, 0.0], ["C", 0.1645, 0.7881, 3.166, 0.0], ["C", 0.2212, 0.0778, 3.525, 0.0], ["C", 0.2212, 0.5778, 3.525, 0.0], ["C", 0.2675, 0.3452, 3.56, 0.0], ["C", 0.2675, 0.8452, 3.56, 0.0], ["N", 0.3213, 0.4737, -3.179, -0.04], ["N", 0.3213, 0.9737, -3.179, 0.04], ["N", 0.3717, 0.4812, -2.167, -0.01], ["N", 0.3717, 0.9812, -2.167, 0.01], ["N", 0.4315, 0.3086, -1.5, 0.03], ["N", 0.4315, 0.8086, -1.5, -0.03], ["N", 0.6778, 0.4324, -1.445, -0.01], ["N", 0.6778, 0.9324, -1.445, 0.01], ["N", 0.6531, 0.1482, -1.335, 0.01], ["N", 0.6531, 0.6482, -1.335, -0.01], ["N", 0.414, 0.2376, -1.334, 0.0], ["N", 0.414, 0.7376, -1.334, 0.0], ["N", 0.3937, 0.1665, -1.187, -0.03], ["N", 0.3937, 0.6665, -1.187, 0.03], ["N", 0.4247, 0.4894, -1.112, 0.0], ["N", 0.4247, 0.9894, -1.112, 0.0], ["N", 0.9315, 0.3367, -0.256, 0.0], ["N", 0.9315, 0.8367, -0.256, 0.0], ["N", 0.97, 0.1056, -0.179, 0.0], ["N", 0.97, 0.6056, -0.179, 0.0], ["N", 0.03, 0.3944, 0.179, 0.0], ["N", 0.03, 0.8944, 0.179, 0.0], ["N", 0.0685, 0.1633, 0.256, 0.0], ["N", 0.0685, 0.6633, 0.256, 0.0], ["N", 0.5753, 0.0106, 1.112, 0.0], ["N", 0.5753, 0.5106, 1.112, 0.0], ["N", 0.6063, 0.3335, 1.187, 0.03], ["N", 0.6063, 0.8335, 1.187, -0.03], ["N", 0.586, 0.2625, 1.334, 0.0], ["N", 0.586, 0.7624, 1.334, 0.0], ["N", 0.347, 0.3518, 1.335, -0.01], ["N", 0.347, 0.8518, 1.335, 0.01], ["N", 0.3222, 0.0676, 1.445, 0.01], ["N", 0.3222, 0.5676, 1.445, -0.01], ["N", 0.5685, 0.1914, 1.5, -0.03], ["N", 0.5685, 0.6914, 1.5, 0.03], ["N", 0.6283, 0.0188, 2.167, 0.01], ["N", 0.6283, 0.5188, 2.167, -0.01], ["N", 0.6787, 0.0263, 3.179, 0.04], ["N", 0.6787, 0.5263, 3.179, -0.04], ["H", 0.7213, 0.1336, -4.584, 0.0], ["H", 0.7213, 0.6335, -4.584, 0.0], ["H", 0.7754, 0.3958, -4.516, 0.0], ["H", 0.7754, 0.8959, -4.516, 0.0], ["H", 0.9064, 0.2361, -3.885, 0.0], ["H", 0.9064, 0.7361, -3.885, 0.0], ["H", 0.9625, 0.4926, -3.714, 0.0], ["H", 0.9625, 0.9926, -3.714, 0.0], ["H", 0.0497, 0.3461, -3.138, 0.0], ["H", 0.0497, 0.8461, -3.138, 0.0], ["H", 0.0939, 0.1127, -3.013, 0.0], ["H", 0.0939, 0.6127, -3.013, 0.0], ["H", 0.5941, 0.3608, -2.991, 0.0], ["H", 0.5941, 0.8608, -2.991, 0.0], ["H", 0.5598, 0.082, -2.896, 0.0], ["H", 0.5598, 0.582, -2.896, 0.0], ["H", 0.0959, 0.2623, -2.389, 0.0], ["H", 0.0959, 0.7623, -2.389, 0.0], ["H", 0.1315, 0.0257, -2.3, 0.0], ["H", 0.1315, 0.5258, -2.3, 0.0], ["H", 0.1371, 0.3609, -1.657, 0.0], ["H", 0.1371, 0.8609, -1.657, 0.0], ["H", 0.18, 0.1219, -1.51, 0.0], ["H", 0.18, 0.6219, -1.51, 0.0], ["H", 0.2415, 0.2805, -0.086, 0.0], ["H", 0.2415, 0.7805, -0.086, 0.0], ["H", 0.7739, 0.0075, -0.011, 0.0], ["H", 0.7739, 0.5075, -0.011, 0.0], ["H", 0.2261, 0.4925, 0.011, 0.0], ["H", 0.2261, 0.9925, 0.011, 0.0], ["H", 0.7585, 0.2195, 0.086, 0.0], ["H", 0.7585, 0.7195, 0.086, 0.0], ["H", 0.82, 0.3781, 1.51, 0.0], ["H", 0.82, 0.8781, 1.51, 0.0], ["H", 0.8629, 0.1391, 1.657, 0.0], ["H", 0.8629, 0.6391, 1.657, 0.0], ["H", 0.8685, 0.4743, 2.3, 0.0], ["H", 0.8685, 0.9742, 2.3, 0.0], ["H", 0.9041, 0.2377, 2.389, 0.0], ["H", 0.9041, 0.7377, 2.389, 0.0], ["H", 0.4402, 0.418, 2.896, 0.0], ["H", 0.4402, 0.918, 2.896, 0.0], ["H", 0.4059, 0.1392, 2.991, 0.0], ["H", 0.4059, 0.6392, 2.991, 0.0], ["H", 0.9061, 0.3873, 3.013, 0.0], ["H", 0.9061, 0.8873, 3.013, 0.0], ["H", 0.9503, 0.1539, 3.138, 0.0], ["H", 0.9503, 0.6539, 3.138, 0.0], ["H", 0.0375, 0.0074, 3.714, 0.0], ["H", 0.0375, 0.5074, 3.714, 0.0], ["H", 0.0936, 0.2639, 3.885, 0.0], ["H", 0.0936, 0.7639, 3.885, 0.0], ["H", 0.2246, 0.1042, 4.516, 0.0], ["H", 0.2246, 0.6041, 4.516, 0.0], ["H", 0.2787, 0.3664, 4.584, 0.0], ["H", 0.2787, 0.8665, 4.584, 0.0]], "relaxed_in": "r²SCAN+rVV10"}, "bulk_crystal": {"cell": {"a": 8.403, "b": 8.377, "c": 11.642, "alpha": 105.87, "beta": 103.66, "gamma": 94.04}, "sites": [["Mn", "2i", 0.1983, 0.018, 0.4879], ["C", "2i", 0.0126, 0.2161, 0.1613], ["C", "2i", 0.0385, 0.1253, 0.2471], ["C", "2i", 0.1223, 0.3628, 0.188], ["C", "2i", 0.1242, 0.8404, 0.9528], ["C", "2i", 0.144, 0.734, 0.0377], ["C", "2i", 0.2006, 0.6837, 0.5611], ["C", "2i", 0.2328, 0.5673, 0.6246], ["C", "2i", 0.2532, 0.4081, 0.2937], ["C", "2i", 0.2704, 0.3082, 0.3716], ["C", "2i", 0.3487, 0.6158, 0.739], ["C", "2i", 0.3834, 0.8911, 0.7181], ["C", "2i", 0.4227, 0.2718, 0.0117], ["C", "2i", 0.438, 0.165, 0.0965], ["C", "2i", 0.4301, 0.7802, 0.7867], ["N", "2i", 0.0432, 0.1376, 0.6027], ["N", "2i", 0.0822, 0.2433, 0.7016], ["N", "2i", 0.119, 0.3455, 0.7962], ["N", "2i", 0.1629, 0.1704, 0.3504], ["N", "2i", 0.2169, 0.9802, 0.9707], ["N", "2i", 0.2725, 0.8447, 0.608], ["N", "2i", 0.3103, 0.8522, 0.3607], ["N", "2i", 0.3422, 0.0276, 0.0787], ["N", "2i", 0.4124, 0.1956, 0.6047], ["N", "2i", 0.449, 0.8304, 0.3796], ["H", "2i", 0.0458, 0.9872, 0.769], ["H", "2i", 0.0317, 0.7213, 0.0687], ["H", "2i", 0.106, 0.4407, 0.127], ["H", "2i", 0.115, 0.6501, 0.4698], ["H", "2i", 0.1602, 0.6075, 0.9878], ["H", "2i", 0.1709, 0.4394, 0.5841], ["H", "2i", 0.2475, 0.7889, 0.1188], ["H", "2i", 0.3418, 0.5196, 0.316], ["H", "2i", 0.3299, 0.2108, 0.9252], ["H", "2i", 0.3716, 0.3381, 0.4549], ["H", "2i", 0.3858, 0.392, 0.0545], ["H", "2i", 0.376, 0.5247, 0.7886], ["H", "2i", 0.4383, 1.0216, 0.7547], ["H", "2i", 0.4579, 0.7002, 0.0058]], "relaxed_in": "r²SCAN+rVV10", "starting_structure": "a measured one from the Crystallography Open Database"}}, "values": {"exfoliation_energy_meV_per_Å2": 14.2, "exfoliation_energy_meV_per_atom": 17, "layer_band_gap_eV": 0.76, "layer_gap_is_direct": null, "layer_least_direct_gap_eV": 0.76, "layer_least_direct_gap_at": "Γ", "layer_band_gap_hse06_eV": 1.9, "layer_ionisation_energy_eV": 3.68, "layer_electron_affinity_eV": 2.92, "layer_magnetic_order": "antiferromagnetic", "layer_thickness_between_outermost_nuclei_Å": 9.17, "layer_strain_when_freed_percent": {"least": -4.5, "greatest": 0.5}, "layer_spacing_in_the_crystal_Å": 7.97, "shortest_contact_between_layers_Å": 2.35}, "ground_state": {"method": "r²SCAN+rVV10", "program": "dft", "energy_above_hull_meV_per_atom": 278, "magnetic_order": "antiferromagnetic"}, "notes_on_the_results": {"notes": ["The layer changes its shape when it's freed, with atoms moving by up to 0.7 Å.", "The layer's gap comes out indirect, with its valence top at k = (0.5, 0) and its conduction bottom at Γ, but by under 0.1 eV, too little for the method to settle.", "In HSE06, by the DFT code, at the same positions and without spin–orbit coupling, the layer's gap is 1.90 eV. The crystal's gap in HSE06 is 2.33 eV.", "The cell given is the layer's magnetic one, with 2 times the area of its chemical cell."]}, "run_times": {"this_property": ["r²SCAN+rVV10 single point, 9 runs (156 atoms, spin-polarised): from 44 s (16 k-points) to 2.0 min (4 k-points, cell with vacuum) on 16 vCPUs, summing to 12 min.", "r²SCAN+rVV10 relaxation in a fixed cell, 12 runs (156 atoms, spin-polarised): from 2.6 min (4 k-points, cell with vacuum, 14 steps) to 18 min (4 k-points, cell with vacuum, 29 steps) on 16 vCPUs, summing to 74 min.", "r²SCAN+rVV10 single point with band energies, 2 runs (156 atoms, 6 k-points, spin-polarised, cell with vacuum): 5.5 min (bands at 44 k-points) and 5.9 min (bands at 70 k-points) on 16 vCPUs (AMD EPYC).", "HSE06 single point with band energies, 2 runs (156 atoms, spin-polarised): 2.2 min (4 k-points, bands at 2 k-points) and 8.2 min (2 k-points, bands at 3 k-points, cell with vacuum) on 32 vCPUs.", "Together these used 31 vCPU-hours."]}}